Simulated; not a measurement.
{"formula": "La2MgAu4Sn3", "space_group": "P-4m2", "property": "electric field gradients and quadrupole couplings", "method": {"name": "r²SCAN", "program": "dft", "known_error": "These runs use's own PAW data, which differ from the ground state's."}, "notes": ["The gradients are for atoms at rest. Vzz is the tensor's principal value of largest size. A coupling is the size of eQVzz/h, for the isotope's tabulated quadrupole moment Q (Stone, IAEA, INDC(NDS)-0833, 2021). A site's number counts its element's sites in the structure's order.", "Spin–orbit coupling is left out, which can move the gradients at and beside Au and Sn. In our tests it moved some heavy elements' by next to nothing, and Bi's in Bi₂Se₃ by over half."], "caution": "Some of these results are doubtful; see the notes after them.", "structure": {"cell": {"a": 4.585, "c": 11.362}, "sites": [["La", "2g", 0, 0.5, 0.2649], ["Mg", "1a", 0, 0, 0], ["Au", "1c", 0.5, 0.5, 0.5], ["Au", "1d", 0, 0, 0.5], ["Au", "2g", 0, 0.5, 0.8681], ["Sn", "1b", 0.5, 0.5, 0], ["Sn", "2g", 0, 0.5, 0.6353]], "relaxed_in": "r²SCAN", "starting_structure": "a calculated one from the Alexandria database"}, "values": {"sites": {"La": {"Vzz_1e21_V_per_m2": 5.56, "asymmetry": 0.86, "isotope": "139La", "quadrupole_coupling_size_MHz": 27.7, "highest_NQR_line_MHz": 5.47}, "Mg": {"Vzz_1e21_V_per_m2": -0.51, "asymmetry": 0.0, "isotope": "25Mg", "quadrupole_coupling_size_MHz": 2.44, "highest_NQR_line_MHz": 0.732}, "Au1": {"Vzz_1e21_V_per_m2": -15.3, "asymmetry": 0.0, "Vzz_axis": "along c", "isotope": "197Au", "quadrupole_coupling_size_MHz": 203, "highest_NQR_line_MHz": 101}, "Au2": {"Vzz_1e21_V_per_m2": -12.2, "asymmetry": 0.0, "Vzz_axis": "along c", "isotope": "197Au", "quadrupole_coupling_size_MHz": 161, "highest_NQR_line_MHz": 80.6}, "Au3": {"Vzz_1e21_V_per_m2": 9.02, "asymmetry": 0.51, "Vzz_axis": "at right angles to c", "isotope": "197Au", "quadrupole_coupling_size_MHz": 119, "highest_NQR_line_MHz": 62.1}, "Sn1": {"Vzz_1e21_V_per_m2": -1.89, "asymmetry": 0.0}, "Sn2": {"Vzz_1e21_V_per_m2": 3.67, "asymmetry": 0.85}}}, "ground_state": {"method": "r²SCAN", "program": "dft", "energy_above_hull_meV_per_atom": 15, "magnetic_order": "none"}, "notes_on_the_results": {"notes": ["At Au3, a coarser mesh of k-points changes the gradient by 6%.", "By Löwdin's projections in the DFT code, Au1's d orbitals hold 9.65 electrons, and dxy + dx²−y² − (dxz + dyz)/2 − dz² is +0.04, with z along the axis of Vzz; Au2's d orbitals hold 9.65 electrons, and dxy + dx²−y² − (dxz + dyz)/2 − dz² is +0.03, with z along the axis of Vzz; Au3's d orbitals hold 9.66 electrons, and dxy + dx²−y² − (dxz + dyz)/2 − dz² is −0.04, with z along the axis of Vzz. These counts move charge from anions to cations, so they compare only between sites with like neighbours, and to about 0.03 electron. A positive imbalance makes Vzz more positive, but uneven p orbitals, which aren't counted, often outweigh it.", "The gradient at Au1, Au2 and Au3 is less sure than the known error says. Those of linear gold(I) were 11 to 38% too small, and those of square-planar gold(III) up to 1.9 mm/s off, most of all where the measured one is near zero.", "At La, Mg, Sn1 and Sn2, a coarser mesh of k-points may change the gradient by up to a quarter, or by 0.04 × 10²¹ V/m² where it is small.", "Where the asymmetry is near 1, Vzz's sign and axis say little."]}, "run_times": {"this_property": ["r²SCAN single point with electric field gradients (10 atoms, 1,620 k-points): 4.8 min on 4 vCPUs (Intel Xeon).", "r²SCAN single point with electric field gradients on a coarser k-mesh as a check (10 atoms, 768 k-points): 59 s on 4 vCPUs (Intel Xeon).", "r²SCAN single point (10 atoms, 384 k-points): 46 s on 4 vCPUs (AMD EPYC).", "Together these used 26 vCPU-minutes."]}}